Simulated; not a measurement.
{"subject": "InP with Sn on 6.25% of the P sites (1.2×10²¹ cm⁻³)", "series": ["Dopants on 6.25% of the P sites of InP (1.2×10²¹ cm⁻³)", "Sn on P in InP"], "host": {"name": "InP", "space_group": "F-43m", "conventional_vectors_ang": {"a": [5.886, 0.0, 0.0], "b": [0.0, 5.886, 0.0], "c": [0.0, 0.0, 5.886]}, "about": "Its lattice was relaxed beforehand in our DFT code, with r²SCAN+rVV10.", "conduction_edge_at": "Γ", "valence_edge_at": "Γ"}, "cell": {"about": "One neutral dopant in a periodic cell with the undoped lattice, so the dopants form an ordered array, all of them substitutional, with no pairs, clusters or compensating defects. It doesn't show whether so much can be dissolved, or how much of it would be active in a real sample. In particular, one neutral dopant can't form a negative DX centre by taking another's electron.", "formula": "In16P15Sn", "nearest_dopants_apart_ang": 10.2, "vectors_ang": [[-5.886, 5.886, 5.886], [5.886, -5.886, 5.886], [5.886, 5.886, -5.886]]}, "structure": {"method": "r²SCAN in VASP 6.6.1 (our patched build), on a k-mesh of 3×3×3, through Γ, with our own optimiser. PBEsol first relaxed 6 starts with no symmetry in a cell of 64 atoms: the dopant on its site, with its neighbours moved out or in, with a bond broken in either of two ways, and shaken. r²SCAN then relaxed the lowest few there, each with the symmetry that it nearly had, and the best once more with no symmetry and a bond stretched. The lowest, and up to three others that might be lower at this concentration, were then relaxed in this cell. A form with less symmetry is taken only if it's lower by about 0.03 eV. In r²SCAN, a dopant whose valence differs from the replaced atom's began with a moment, and unless one is given lost it, or was lower without it. A hybrid's own relaxation, which wasn't run, might trap a carrier that this leaves free.", "site": "P site, beside 4 In", "point_group": "-43m", "keeps_the_site's_symmetry": true, "dopant's_move_ang": 0.0, "bonds_ang": ["In 2.707", "In 2.707", "In 2.707", "In 2.707"], "the_replaced_atom's_bonds_ang": ["In 2.549", "In 2.549", "In 2.549", "In 2.549"], "atoms_near_the_dopant_ang": ["Sn 0.000 0.000 0.000", "In -1.563 1.563 1.563", "In -1.563 -1.563 -1.563", "In 1.563 -1.563 1.563", "In 1.563 1.563 -1.563"]}, "lattice_strain": {"method": "r²SCAN in VASP 6.6.1 (our patched build): the doped cell's stress, less the undoped cell's and corrected for the plane waves' cutoff and the forces left on its atoms, over the host's stiffness. This is the strain that would free the cell, to first order, averaged over the dopant's orientations. It includes the free carriers' own effect. The bands below are at the undoped lattice, and the gap's further change is the undoped host's under this strain, in r²SCAN.", "known_error": "Against measured lattices, for 17 dopants in Si, Ge, diamond, GaAs, GaSb and two oxides, the median error in the strain over the dopants' density was 0.25 Å³, or 9%, with every sign right, which passed our check. In those oxides, Nb's in SrTiO₃ was 1% too large, and Sn's in In₂O₃ 37% too small. It has no layered host.", "mean_linear_strain_percent": 0.675, "linear_strain_over_the_dopants'_density_ang3": 5.51, "gap's_further_change_eV": -0.118}, "bands": {"method": "Each method is a self-consistent run in VASP 6.6.1 (our patched build) on the structure above, with a Gaussian smearing of 0.08 eV and no spin–orbit coupling. Our own script unfolds its orbitals by projecting them on the host's Bloch states. A doped cell's band edge is where most of the weight of the host's edge state has gone, so the dopant's own states may lie in the gap beyond it. Where the dopant splits degenerate states, an edge or valley is the mean of those that fold onto one k-point of the cell. Changes are from the same cell with no dopant, and an edge's own shift is against the mean potential at the cores of the host's atoms beyond the dopant's neighbours. A share on an atom is that of the weight within all the atoms' spheres. Carriers count as free where over half of their orbital (or 35%, if that gives a whole number of them) lies on the host's few states nearest the edge, or nearly all on its nearest dozen, and the edge itself holds some. Two filled orbitals that share one such state evenly count as one. The plane waves reach 330 eV, with the PAW files In_d_GW, P_GW and Sn_d. Levels are from the doped cell's valence edge, and their ranges are over the k-points that were run. The dopant's own are the states with over a quarter of their weight on it, within the energies that were looked at. For these levels, an edge that isn't well defined is taken as the undoped cell's, aligned by the potential at the cores, or, in a cell with no free carriers or partly filled band, as its lowest empty level, if that is higher.", "known_error": "Which of a dopant's carriers are bound, and its own levels, weren't checked against measurements, and one dopant in a cell can't be a mixture of charge states. Mo on 6.25% of In₂O₃'s In sites has no free electrons here in HSE06, though measured Mo-doped films have 2 to 5×10²⁰ cm⁻³. In our tests on F in ZnO and Al in Si, a cutoff of 620 eV with finer grids moved the meta-GGAs' change of gap, Fermi level and mass by at most 1%. For Al in 54 atoms of Si, a finer k-mesh moved HSE06's by 3%, 1% and under 1%. The array's shape matters. For 147 dopants in two shapes of cell, scaled to one concentration, r²SCAN's change of gap differed by a median of 0.012 eV (28% of it), and for one in ten by over 0.04 eV, or more than its own size. ", "HSE06, a screened hybrid": {"k_mesh": "2×2×2, shifted off Γ", "spin": "It was run without spin.", "outcome": "The dopant mixes so strongly with the host's valence band that its holes are neither clearly free nor clearly bound, so they are given no number, Fermi level or mass.", "undoped_gap_eV": 1.389, "conduction_edge": {"shift_eV": 0.143, "weight_kept_percent": 90, "on_the_dopant_percent": 1.7}, "valence_edge": {"note": "It isn't well defined, since the dopant spreads its weight over levels that lie well apart.", "split_between": [{"shift_eV": -0.527, "weight_percent": 28}, {"shift_eV": 0.458, "weight_percent": 69}]}, "impurity_bands_in_the_gap": [{"range_at_its_few_k_points_eV": [-0.22, 0.46], "on_the_dopant_percent": 25, "on_its_neighbours_percent": 21, "can_hold_electrons": 4}], "dopant's_own_levels": [{"shell": "p", "range_at_its_few_k_points_eV": [0.04, 0.18], "on_the_dopant_percent": 25}], "energies_looked_at_eV": [-0.6, 4.4], "notes": ["Its k-mesh is too coarse to give a wide band's mean level or filling, and may part one such band into several entries."]}, "r²SCAN, a meta-GGA": {"k_mesh": "6×6×6, shifted off Γ", "spin": "It was started with a moment, and lost it.", "outcome": "The dopant mixes so strongly with the host's valence band that its holes are neither clearly free nor clearly bound, so they are given no number, Fermi level or mass.", "conduction_edge": {"shift_eV": 0.147, "weight_kept_percent": 90, "on_the_dopant_percent": 1.4}, "valence_edge": {"note": "It isn't well defined, since the dopant spreads its weight over levels that lie well apart.", "split_between": [{"shift_eV": -0.496, "weight_percent": 28}, {"shift_eV": 0.422, "weight_percent": 69}]}, "impurity_bands_in_the_gap": [{"mean_eV": 0.15, "range_eV": [-0.1, 0.42], "filled_percent": 59, "on_the_dopant_percent": 23, "on_its_neighbours_percent": 20, "can_hold_electrons": 2}], "dopant's_own_levels": [{"shell": "p", "lies": "in the valence band", "mean_eV": -0.16, "range_eV": [-0.35, 0.06], "filled_percent": 100, "on_the_dopant_percent": 28}], "energies_looked_at_eV": [-0.6, 4.0]}, "TASK, a meta-GGA made for band gaps": {"k_mesh": "6×6×6, shifted off Γ", "spin": "It was started with a moment, and lost it.", "outcome": "The dopant mixes so strongly with the host's valence band that its holes are neither clearly free nor clearly bound, so they are given no number, Fermi level or mass.", "conduction_edge": {"shift_eV": 0.132, "weight_kept_percent": 90, "on_the_dopant_percent": 1.2}, "valence_edge": {"note": "It isn't well defined, since the dopant spreads its weight over levels that lie well apart.", "split_between": [{"shift_eV": -0.514, "weight_percent": 29}, {"shift_eV": 0.477, "weight_percent": 67}]}, "impurity_bands_in_the_gap": [{"mean_eV": 0.13, "range_eV": [-0.18, 0.48], "filled_percent": 76, "on_the_dopant_percent": 26, "on_its_neighbours_percent": 21, "can_hold_electrons": 4}], "dopant's_own_levels": [{"shell": "p", "lies": "in the valence band", "mean_eV": -0.09, "range_eV": [-0.3, 0.2], "filled_percent": 100, "on_the_dopant_percent": 30}], "energies_looked_at_eV": [-0.6, 4.7]}, "LAK, a meta-GGA made for gaps and bonding": {"k_mesh": "6×6×6, shifted off Γ", "spin": "It was started with a moment, and lost it.", "outcome": "The dopant mixes so strongly with the host's valence band that its holes are neither clearly free nor clearly bound, so they are given no number, Fermi level or mass.", "conduction_edge": {"shift_eV": 0.132, "weight_kept_percent": 87, "on_the_dopant_percent": 1.2, "split_between": [{"shift_eV": 0.133, "weight_percent": 87}, {"shift_eV": 0.851, "weight_percent": 8}]}, "valence_edge": {"note": "It isn't well defined, since the dopant spreads its weight over levels that lie well apart.", "split_between": [{"shift_eV": -0.449, "weight_percent": 34}, {"shift_eV": 0.487, "weight_percent": 63}]}, "impurity_bands_in_the_gap": [{"mean_eV": 0.18, "range_eV": [-0.09, 0.48], "filled_percent": 76, "on_the_dopant_percent": 27, "on_its_neighbours_percent": 22, "can_hold_electrons": 4}], "dopant's_own_levels": [{"shell": "p", "lies": "in the gap", "mean_eV": 0.01, "range_eV": [-0.21, 0.27], "filled_percent": 98, "on_the_dopant_percent": 30}], "energies_looked_at_eV": [-0.6, 4.4]}}, "run_times": ["PBEsol relaxation of a doped cell in VASP, 6 runs (64 atoms): 302 to 533 s each on 8 vCPUs (AMD EPYC).", "r²SCAN relaxation of a doped cell in VASP, 2 runs (64 atoms): 600 to 4,599 s each on 32 vCPUs (AMD EPYC).", "r²SCAN relaxation of a doped cell in VASP (32 atoms): 297 s on 8 vCPUs (AMD EPYC).", "r²SCAN bands of the doped cell in VASP (32 atoms): 597 s on 16 vCPUs (AMD EPYC).", "r²SCAN relaxation of a doped cell in VASP (32 atoms): 208 s on 16 vCPUs (AMD EPYC).", "r²SCAN stress of the doped cell in VASP (32 atoms): 1,377 s on 16 vCPUs (AMD EPYC).", "r²SCAN stress of the undoped cell in VASP (32 atoms): 750 s on 16 vCPUs (AMD EPYC).", "r²SCAN bands of the doped cell in VASP (32 atoms): 808 s on 32 vCPUs (AMD EPYC).", "r²SCAN bands of the undoped cell in VASP (32 atoms): 555 s on 16 vCPUs (AMD EPYC).", "r²SCAN bands of the undoped cell with carriers in a uniform background in VASP (32 atoms): 738 s on 16 vCPUs (AMD EPYC).", "TASK bands of the doped cell in VASP (32 atoms): 851 s on 32 vCPUs (Intel Xeon).", "TASK bands of the undoped cell in VASP (32 atoms): 650 s on 16 vCPUs (AMD EPYC).", "TASK bands of the undoped cell with carriers in a uniform background in VASP (32 atoms): 577 s on 16 vCPUs (AMD EPYC).", "LAK bands of the doped cell in VASP (32 atoms): 608 s on 32 vCPUs (AMD EPYC).", "LAK bands of the undoped cell in VASP (32 atoms): 702 s on 16 vCPUs (AMD EPYC).", "LAK bands of the undoped cell with carriers in a uniform background in VASP (32 atoms): 712 s on 16 vCPUs (AMD EPYC).", "HSE06 bands of the doped cell in VASP (32 atoms): 1,006 s on 32 vCPUs (Intel Xeon).", "HSE06 bands of the undoped cell in VASP (32 atoms): 1,728 s on 32 vCPUs (AMD EPYC).", "HSE06 bands of the undoped cell with carriers in a uniform background in VASP (32 atoms): 1,681 s on 32 vCPUs (AMD EPYC)."]}